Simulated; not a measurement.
{"formula": "ScCo3C", "space_group": "Pm-3m", "property": "plasma frequency and Fermi velocity", "method": {"name": "r²SCAN", "program": "The DFT code and BoltzTraP2 26.3.1", "known_error": "In our tests on 28 metals, its plasma frequencies missed the measured ones by 13% in the median and were mostly too high, most of all in the magnets Fe and FeSn, at 1.7 and 2.6 times the measured."}, "notes": ["BoltzTraP2 interpolated the bands from 140 irreducible k-points. The sums over the Fermi surface are at 300 K, without spin–orbit coupling. The plasma frequency is Drude's, unscreened. All electrons are taken to have one mean free path λ, which isn't calculated. Correlations that make electrons heavier are left out.", "These are the figures of the magnetic order that is given, and can change much with that order.", "The remaining notes are on the crystal's structure and ground state.", "r²SCAN puts the magnetic metals Cr, Fe and Co too low in energy beside many of their compounds, so one that has been made can seem unstable, most of all where that element is among its competing phases.", "r²SCAN can give a metal moments that are too large, or that the real one lacks, and can choose the wrong order."], "structure": {"cell": {"a": 3.832}, "sites": [["Sc", "1a", 0, 0, 0], ["Co", "3c", 0, 0.5, 0.5], ["C", "1b", 0.5, 0.5, 0.5]], "relaxed_in": "r²SCAN", "starting_structure": "a calculated one from the Materials Project"}, "values": {"plasma_frequency_eV": 3.35, "rms_fermi_velocity_1e5_m_per_s": 3.24, "resistivity_times_mean_free_path_1e-16_ohm_m2": 15.4, "spin_polarisation_of_current_percent": 42}, "ground_state": {"method": "r²SCAN", "program": "dft", "energy_above_hull_meV_per_atom": 84, "magnetic_order": "ferromagnetic"}, "notes_on_the_results": {"notes": ["The mean plasma frequency is 2.82 eV for the majority spin and 1.81 eV for the minority spin, which add in squares. In these sums the two spins have 0.30 and 0.16 states per eV and atom, with root-mean-square velocities of 3.39 and 2.95 × 10⁵ m/s. With one relaxation time, the current's spin polarisation is 42%, in favour of the majority spin."]}, "run_times": {"this_property": ["r²SCAN single point with band energies, 2 runs (5 atoms, 2,048 k-points, spin-polarised): 22 s (bands at 60 k-points) and 24 s (bands at 140 k-points) on 4 vCPUs (AMD EPYC).", "r²SCAN single point with band energies (5 atoms, 2,048 k-points, bands at 320 k-points, spin-polarised): 13 s on 16 vCPUs (AMD EPYC).", "BoltzTraP2, band interpolation and Boltzmann transport, 2 runs (5 atoms): 5 s (6 bands, 60 irreducible k-points) and 7 s (10 bands, 140 irreducible k-points) on 4 vCPUs (AMD EPYC).", "Together these used 7.3 vCPU-minutes."]}}